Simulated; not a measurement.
{"reaction": "Be(OEt)2 → Be(OH)(OEt) + C2H4", "what": "Loss of an alkene from OEt in diethoxoberyllium, in the gas", "ligands": {"OEt": "ethoxo", "OH": "hydroxo"}, "about": "Each species is calculated as one uncharged molecule in vacuum, in its lowest form found, whatever its form in a real solid, liquid or vapour. Molecules are chosen to fill series, and some have never been made.", "series": ["Loss of an alkene from OEt in M(OEt)2, in the gas", "Loss of an alkene from X in BeX2, in the gas"], "method": {"program": "The DFT code, in Gaussian basis sets, with all electrons and scalar relativity (X2C).", "structures": "Shapes, conformers and spins were searched with the learned potential OrbMol-v2. The lowest few of each spin were then relaxed in PBE0-D3(BJ), which also gave the harmonic vibrations. That used x2c-TZVPPall on C and H, and the energies' basis on other atoms.", "energies": "Single points on those structures, each with a search for lower electronic states, in x2c-TZVPPall (quadruple zeta from K on) with added diffuse functions, and with no counterpoise correction. Open shells are unrestricted, and so is a singlet where that lowers it. Each species has the spin that is lowest in ωB97M-V, which is the main method. ωB97M(2) is a double hybrid.", "CCSD(T)": "On restricted Hartree–Fock orbitals, in x2c-TZVPPall, plus MP2's change on going to x2c-QZVPPall with added diffuse functions. Hf to Hg instead have cc-pwCVTZ-PP and cc-pwCVQZ-PP, with core potentials. The valence is correlated, with any shells just under it, and the rest is frozen. It isn't extrapolated to a complete basis.", "thermal_terms": "An ideal gas at 1 bar, of rigid rotors with PBE0-D3(BJ)'s unscaled harmonic vibrations. The entropy of modes under about 100 cm⁻¹ is damped by Grimme's formula. Only one conformer counts, so entropies and free energies of floppy molecules are rough. All the methods share these terms, and the spin–orbit shift.", "charges_and_bond_orders": "Intrinsic charges and spin populations come from the DFT code's own form of intrinsic atomic orbitals, and bond orders are Wiberg–Mayer indices in similar orbitals.", "spin_orbit_coupling": "Only degenerate radicals' first-order lowering is counted, from their PBE0 orbitals, or for a free atom from the DFT code's built-in PBE atom."}, "check_against_measurements": "This kind of step is unchecked, as the check had no such case. On 16 measured enthalpies of reductive elimination (of H2, CH4, SiH4 or a halogen, mostly from groups 13 and 14), ωB97M-V is off by a mean of 11 kJ/mol (3.7%), and passes the marks that were set beforehand.", "check_of_the_search": "Of 139 random reactions that were searched again, with 2.5 times the effort and other random starts, 0 of 263 species and 2 of 32 saddles came out over 4 kJ/mol lower. The largest fall in a barrier was 41 kJ/mol (13%). The reaction enthalpies moved by a mean of 0.1 kJ/mol (0.04%). That leaves out 1 whose repeat hadn't ended.", "products_less_reactants": {"enthalpy_at_298_K_kJ_per_mol": {"ωB97M-V": 50.6, "PBE0-D3(BJ)": 64.7, "r²SCAN-D4": 57.9, "ωB97M(2)": 51.2, "CCSD(T)": 45.3}, "agreement": "The 5 values agree on its sign. They span 19 kJ/mol, or 38% of ωB97M-V's.", "its_parts_kJ_per_mol": {"ωB97M-V electronic energy": 63.5, "spin–orbit shift": 0.0, "PBE0-D3(BJ) zero-point energy": -16.5, "heating to 298 K": 3.5}, "PBE0-D3(BJ)_entropy_at_298_K_J_per_mol_K": 161, "ωB97M-V_Gibbs_energy_at_1_bar_kJ_per_mol": {"298 K": 3, "500 K": -33, "700 K": -69}, "D3(BJ)_dispersion's_part_of_PBE0's_value_kJ_per_mol": 6.3}, "barrier": {"path": "One step, in the reactant's spin, in which a hydrogen moves from the alkyl group's second carbon to the ligand's donor atom, whose bond to that group breaks. No other mechanism was searched, and one may be faster.", "search": "It's the lowest found in 40 tries with the learned potential OrbMol-v2, refined in PBE0-D3(BJ). Only the potential's own saddle, which lies close by, was followed downhill to both sides.", "check_against_measurements": "This kind of step is unchecked, as the check had no such case. A check on 9 measured activation energies (of β-hydride elimination from alkyls of B, Al and Ga, and of the decay of SiH4, Si2H6 and GeH4) missed its marks, as only 5 gave a saddle in PBE0. With ωB97M-V added for such saddles, 9 of the same cases give one, and ωB97M-V is off by a mean of 10 kJ/mol (6.3%), and most on Si2H6, whose saddle lies under its products. Its changes between like molecules are 83% off, and too few are clear for a verdict.", "from_the_separate_reactants_to_the_saddle_without_tunnelling": {"enthalpy_at_298_K_kJ_per_mol": {"ωB97M-V": 267.8, "PBE0-D3(BJ)": 266.0, "r²SCAN-D4": 252.5, "ωB97M(2)": 269.0, "CCSD(T)": 272.5}, "agreement": "The 5 values agree on its sign. They span 20 kJ/mol, or 7% of ωB97M-V's.", "its_parts_kJ_per_mol": {"ωB97M-V electronic energy": 289.2, "spin–orbit shift": 0.0, "PBE0-D3(BJ) zero-point energy": -21.4, "heating to 298 K": 0.0}, "PBE0-D3(BJ)_entropy_at_298_K_J_per_mol_K": 3, "ωB97M-V_Gibbs_energy_at_1_bar_kJ_per_mol": {"298 K": 267, "500 K": 266, "700 K": 264}, "D3(BJ)_dispersion's_part_of_PBE0's_value_kJ_per_mol": 0.6}, "saddle_in_PBE0-D3(BJ)": {"imaginary_wavenumber_cm⁻¹": 1972, "breaking": [{"bond": "C–H", "length_Å": 1.404, "order": 0.4}, {"bond": "O–C", "length_Å": 1.858, "order": 0.49}], "forming": [{"bond": "O–H", "length_Å": 1.251, "order": 0.38}], "moving_hydrogen's_intrinsic_charge_e": 0.34, "centre's_intrinsic_charge_e": 1.64, "atoms_Å": "Be 0.000 0.000 0.000; C -1.884 -0.473 3.167; C -1.398 0.726 2.609; O -0.262 -0.132 1.415; H -2.885 -0.794 2.907; H -1.519 -0.773 4.141; H -0.966 -0.839 2.170; H -1.992 1.286 1.898; H -0.627 1.298 3.110; C 2.398 0.837 -1.941; C 1.037 0.391 -2.431; O 0.148 0.136 -1.394; H 3.068 1.033 -2.781; H 2.855 0.066 -1.316; H 2.314 1.753 -1.352; H 1.141 -0.513 -3.043; H 0.607 1.163 -3.081"}}, "rates": {"method": "Transition-state theory for this one path, with no tunnelling or recrossing. It's capped where the step or its reverse would outrun the collisions of hard spheres 5 Å across. It's the forward rate alone, in the high-pressure limit, so a small molecule at a reactor's pressure can be far slower, and a surface far faster. The rates aren't checked against measurements, and an error of 10 kJ/mol changes one 8-fold at 300 °C. The methods share their entropies, whose error can be tenfold too, and isn't in the spread.", "200 °C": {"log10_of_the_rate_per_s": {"ωB97M-V": -16.3, "PBE0-D3(BJ)": -16.1, "r²SCAN-D4": -14.7, "ωB97M(2)": -16.5, "CCSD(T)": -16.9}, "spread_across_methods_in_powers_of_ten": 2.2, "in_ωB97M-V": {"set_by": "the saddle", "ΔH_kJ_per_mol": 269, "log10_of_the_prefactor_of_exp(−ΔH/RT)_per_s": 13.3}}, "300 °C": {"log10_of_the_rate_per_s": {"ωB97M-V": -11.1, "PBE0-D3(BJ)": -10.9, "r²SCAN-D4": -9.7, "ωB97M(2)": -11.2, "CCSD(T)": -11.5}, "spread_across_methods_in_powers_of_ten": 1.8, "in_ωB97M-V": {"set_by": "the saddle", "ΔH_kJ_per_mol": 269, "log10_of_the_prefactor_of_exp(−ΔH/RT)_per_s": 13.5}}, "400 °C": {"log10_of_the_rate_per_s": {"ωB97M-V": -7.3, "PBE0-D3(BJ)": -7.2, "r²SCAN-D4": -6.2, "ωB97M(2)": -7.4, "CCSD(T)": -7.7}, "spread_across_methods_in_powers_of_ten": 1.6, "in_ωB97M-V": {"set_by": "the saddle", "ΔH_kJ_per_mol": 270, "log10_of_the_prefactor_of_exp(−ΔH/RT)_per_s": 13.6}}}, "species": [{"species": "Be(OEt)2", "name": "diethoxoberyllium", "formula": "C4H10BeO2", "spin": "singlet", "starts_relaxed": {"by the learned potential": 32, "by DFT, until clearly higher": 3}, "in_PBE0-D3(BJ)": {"bonds_to_the_centre": [{"ligand": "OEt", "count": 2, "distances_Å": {"Be–O": 1.413}, "bond_order": 0.44, "relaxed_force_constant_N_per_m": 408, "ligand's_intrinsic_charge_e": -0.83}], "angles_degrees": {"O–Be–O": [176]}, "centre's_charge_e": {"intrinsic": 1.66, "Bader": 1.72}, "dipole_moment_D": 1.31, "highest_filled_level_eV": -7.69, "orbital_gap_eV": 7.41, "zero_point_energy_kJ_per_mol": 375.2, "entropy_at_298_K_J_per_mol_K": 404, "strongest_harmonic_infrared_bands_[cm⁻¹,km/mol]": [[337, 113], [1382, 111], [1595, 858], [3012, 161], [3118, 142]], "atoms_Å": "Be 0.000 0.000 0.000; C 0.171 -2.011 2.417; C -1.029 -1.120 2.178; O -0.879 -0.300 1.065; H 0.342 -2.667 1.560; H 1.071 -1.412 2.578; H 0.021 -2.639 3.298; H -1.927 -1.735 2.048; H -1.204 -0.491 3.059; C 2.585 1.758 -0.370; C 1.915 1.038 -1.520; O 0.800 0.308 -1.123; H 3.456 2.319 -0.716; H 2.921 1.046 0.388; H 1.894 2.462 0.101; H 2.630 0.359 -1.999; H 1.610 1.764 -2.284"}}, {"species": "Be(OH)(OEt)", "name": "ethoxo(hydroxo)beryllium", "formula": "C2H6BeO2", "spin": "singlet", "starts_relaxed": {"by the learned potential": 32, "by DFT, until clearly higher": 2}, "in_PBE0-D3(BJ)": {"bonds_to_the_centre": [{"ligand": "OH", "count": 1, "distances_Å": {"Be–O": 1.429}, "bond_order": 0.44, "relaxed_force_constant_N_per_m": 437, "ligand's_intrinsic_charge_e": -0.83}, {"ligand": "OEt", "count": 1, "distances_Å": {"Be–O": 1.406}, "bond_order": 0.44, "relaxed_force_constant_N_per_m": 407, "ligand's_intrinsic_charge_e": -0.83}], "angles_degrees": {"O–Be–O": [176]}, "centre's_charge_e": {"intrinsic": 1.66, "Bader": 1.73}, "dipole_moment_D": 1.52, "highest_filled_level_eV": -7.97, "orbital_gap_eV": 7.54, "zero_point_energy_kJ_per_mol": 224.6, "entropy_at_298_K_J_per_mol_K": 346, "strongest_harmonic_infrared_bands_[cm⁻¹,km/mol]": [[127, 108], [566, 212], [1410, 74], [1580, 628], [4030, 111]], "atoms_Å": "Be 0.000 0.000 0.000; O -0.804 1.070 0.500; H -1.060 1.873 0.061; C -0.437 -2.823 -1.452; C 0.911 -2.311 -0.995; O 0.838 -1.055 -0.403; H -0.341 -3.811 -1.909; H -0.876 -2.149 -2.191; H -1.126 -2.906 -0.608; H 1.598 -2.259 -1.848; H 1.352 -3.013 -0.278"}}, {"species": "C2H4", "name": "ethylene", "formula": "C2H4", "smiles": "C=C", "spin": "singlet"}], "run_times": ["search over shapes, conformers and spins, with the learned potential OrbMol-v2, 3 runs (6 to 17 atoms): 14 to 112 s each on 4 vCPUs (AMD EPYC).", "PBE0-D3(BJ) relaxations and vibrations, in the DFT code (17 atoms): 94 s on 8 vCPUs (AMD EPYC).", "single points in four functionals, with PBE0's charges and bond orders, in the DFT code, 2 runs (17 atoms): 70 to 71 s each on 8 vCPUs (AMD EPYC).", "PBE0-D3(BJ) relaxations and vibrations, in the DFT code, 2 runs (6 to 11 atoms): 10 to 94 s each on 4 vCPUs (AMD EPYC).", "single points in four functionals, with PBE0's charges and bond orders, in the DFT code, 2 runs (6 to 11 atoms): 17 to 41 s each on 4 vCPUs (AMD EPYC).", "CCSD(T) in a triple-zeta basis, and MP2 in a quadruple-zeta one, in the DFT code, 2 runs (17 atoms): 117 to 120 s each on 16 vCPUs (AMD EPYC).", "CCSD(T) in a triple-zeta basis, and MP2 in a quadruple-zeta one, in the DFT code (11 atoms): 33 s on 8 vCPUs (AMD EPYC).", "CCSD(T) in a triple-zeta basis, and MP2 in a quadruple-zeta one, in the DFT code (6 atoms): 5 s on 4 vCPUs (AMD EPYC).", "search for the saddle point, with the learned potential OrbMol-v2 (17 atoms): 301 s on 4 vCPUs (AMD EPYC).", "PBE0-D3(BJ) saddle search and vibrations, in the DFT code (17 atoms): 76 s on 8 vCPUs (AMD EPYC)."]}